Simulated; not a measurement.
{"formula": "Hf6FeGe2", "space_group": "P-62m", "property": "magnetic ordering temperature, exchange couplings and magnons", "method": {"name": "r²SCAN linear response, with a classical Monte Carlo", "program": "The DFT code and UppASD 6.0.2"}, "notes": ["The spins are turned slightly, with all the electrons free to relax, and the energy is mapped on E = −Σ J e·e over pairs of unit vectors, so a positive J favours parallel spins.", "The Curie–Weiss temperature is much rougher than an ordering temperature, and can have the wrong sign where couplings compete.", "A coupling's neighbours are the number of such pairs that an atom of its first site has, on average.", "An element's sites are numbered as they come in the structure.", "The values leave out spin–orbit coupling.", "The remaining notes are on the crystal's structure and ground state.", "r²SCAN puts the magnetic metals Cr, Fe and Co too low in energy beside many of their compounds, so one that has been made can seem unstable, most of all where that element is among its competing phases.", "r²SCAN can give a metal moments that are too large, or that the real one lacks, and can choose the wrong order."], "structure": {"cell": {"a": 7.398, "c": 3.627}, "sites": [["Hf", "3f", 0.4061, 0, 0], ["Hf", "3g", 0.7519, 0, 0.5], ["Fe", "1a", 0, 0, 0], ["Ge", "2d", "1/3", "2/3", 0.5]], "relaxed_in": "r²SCAN", "starting_structure": "a calculated one from the Alexandria database"}, "values": {"curie_temperature_K": 193, "mean_field_temperature_K": 368, "curie_weiss_temperature_K": 368, "model_keeps_the_order": true, "magnon_bandwidth_meV": 152, "spin_wave_stiffness_meV_Å2": 239, "exchange_stiffness_pJ_per_m": 1.5, "mean_spins_with_what_they_induce_μB": {"Fe": 2.63}, "chief_couplings": [{"pair": "Fe–Fe", "distance_Å": 3.63, "neighbours": 2, "J_meV": 43.1}, {"pair": "Fe–Fe", "distance_Å": 7.25, "neighbours": 2, "J_meV": -7.2}, {"pair": "Fe–Fe", "distance_Å": 7.4, "neighbours": 6, "J_meV": 3.2}]}, "ground_state": {"method": "r²SCAN", "program": "dft", "energy_above_hull_meV_per_atom": 66, "magnetic_order": "ferromagnetic"}, "notes_on_the_results": {"notes": ["In this calculation it is a metal. The moment on Hf1 (0.17 μB) counts as induced, and not as a spin. Induced moments are by Hirshfeld's partitioning.", "All of one atom's couplings add up to: Fe +95.3 meV. The model fades them out between 12 and 24 Å, and each sum is of the faded ones, though the chief couplings are given whole.", "In the model this order is stable against every small turn, so no spiral, canting or other order lies lower.", "The magnons are from linear spin-wave theory without anisotropy. Their stiffness is the geometric mean of three principal values that run from 170 to 490 meV Å². The higher magnons would be broadened by the electrons' spin flips.", "The response is on a k-mesh of 686 points, with a smearing of 0.1 eV.", "A metal's distant couplings converge slowly. In our test on 142 metals of up to 16 atoms, by the force theorem, a k-mesh 1.5 times as fine, with the couplings faded out by 36 Å, changed the mean-field temperature by a median 1%. It changed those stiffnesses and magnon speeds that we would give as values by a median 3%, and one in ten by over 14%, and it reversed the order's stability against small turns in 9 of the metals."]}, "run_times": {"this_property": ["r²SCAN single point (9 atoms, 128 k-points, spin-polarised, light settings): 27 s on 4 vCPUs (Intel Xeon).", "r²SCAN single point with exchange couplings (9 atoms, 686 k-points, spin-polarised): 4.0 min on 16 vCPUs (Intel Xeon).", "UppASD, classical Heisenberg Monte Carlo temperature scan with the model's ground state and spin waves (1 spin and 168 couplings per cell, supercells of some thousands of spins): 3.2 min on 2 vCPUs (AMD EPYC).", "Together these used 71 vCPU-minutes."]}}